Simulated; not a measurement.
{"series": "CuCl* → Cu* + Cl* on θ-CuAl₂(001)", "what_changes": "the layer that covers the face", "about": "These values are gathered from the members' own records, and the series may have further members that aren't given here. A pair of members is compared in the methods that have both. The methods disagree on it if two put it in opposite orders, each by more than any stated margin, and it's otherwise too close to tell if one is within that margin. Signs are counted likewise. A percentage is null where the mean size is within the margin. Agreement between methods doesn't show that they're right.", "quantities": [{"quantity": "the top above the free molecule, in eV", "methods_and_checks": ["Plane-wave PAW DFT. rev-vdW-DF2 made the structures and vibrations, from starts that learned potentials proposed, and r²SCAN+rVV10, optB88-vdW and RPBE are single points on those structures. optB88-vdW is close kin to rev-vdW-DF2, so their agreement shows little. RPBE has no dispersion, so it binds large fragments too weakly, to the slab and to each other. A star marks what is adsorbed. Energies are electronic, with no zero-point energy unless they say so. PET-MAD ran with D3 dispersion. A covered cell keeps its whole layer, and no barrier to getting through that is counted. Against 15 barriers of small molecules on Ru, Rh, Ir and NiAl, derived from measurements (three are those of functionals that match molecular beams, one of them RPBE), the mean absolute error was 0.41 eV (46% of the mean size) in rev-vdW-DF2, 0.50 (55%) in r²SCAN+rVV10, 0.35 (39%) in optB88-vdW and 0.16 (18%) in RPBE. On average rev-vdW-DF2 put the 7 from the gas 0.56 eV (77%) too low, the 5 splittings on the surface 0.29 eV (31%) too low and the 3 recombinations 0.28 eV (22%) too high. In rev-vdW-DF2, 29 differences between them of over 0.2 eV (0.87 on average) were 58% off, and 86% had the right sign. So rev-vdW-DF2 missed our pass mark (0.2 eV and 25%, with differences under 50% off and 85% right in sign). RPBE met it. Trends between faces are barely tested. No measured case had a halogen, a precursor or a large ligand, or was on Mo or a silicide. That check is of clean faces. Among spectators only two values were checked, water's binding among O on Ru and CO's barrier to burning among O on Rh (with 0.44 of a layer, against the measured 0.5), and the mean absolute error was 0.18 eV (20% of the mean size) in rev-vdW-DF2, 0.33 (37%) in r²SCAN+rVV10, 0.18 (21%) in optB88-vdW and 0.27 (30%) in RPBE. These are too few for a pass."], "members": [{"member": "Al*, 4 in the cell, or 2.7 a nm²", "note": "Its own record lists doubts.", "rev-vdW-DF2": -3.8, "r²SCAN+rVV10": -4.35, "optB88-vdW": -3.82}, {"member": "CH3CH(CH2)CH3*, 5 in the cell, or 3.4 a nm² (CH3CH(CH2)CH3 is isobutyl, C4H9)", "note": "On the lowest proposed path DFT found no saddle, and its start relaxed straight to the products. Its own record lists doubts. ", "rev-vdW-DF2": -3.1, "r²SCAN+rVV10": -3.52, "optB88-vdW": -3.12, "RPBE": -2.16}, {"member": "CH3*, 6 in the cell, or 4.1 a nm²", "note": "On the lowest proposed path DFT found no saddle, and its start relaxed straight to the products. Its own record lists doubts.", "r²SCAN+rVV10": -3.69, "optB88-vdW": -3.29, "RPBE": -2.48}, {"member": "Cl*, 8 in the cell, or 5.5 a nm²", "note": "On the lowest proposed path DFT found no saddle, and its start relaxed straight to the products. Its own record lists doubts. ", "r²SCAN+rVV10": -3.25, "optB88-vdW": -3.16, "RPBE": -2.24}, {"member": "Cu*, 8 in the cell, or 5.5 a nm²", "note": "Its own record lists doubts. ", "r²SCAN+rVV10": -3.79, "optB88-vdW": -3.42, "RPBE": -2.79}, {"member": "C2H5*, 9 in the cell, or 6.2 a nm²", "note": "Its own record lists doubts. ", "r²SCAN+rVV10": -2.47, "optB88-vdW": -1.97, "RPBE": -0.74}, {"member": "CH3*, 10 in the cell, or 6.8 a nm²", "note": "Its own record lists doubts. ", "r²SCAN+rVV10": -2.78, "RPBE": -1.34}, {"member": "Cl*, 12 in the cell, or 8.2 a nm²", "note": "On the lowest proposed path DFT couldn't converge this step's saddle, so the barrier is only an estimate, which may be too high or too low. Its own record lists doubts.", "r²SCAN+rVV10": -3.28, "optB88-vdW": -2.96, "RPBE": -1.65}, {"member": "Al*, 23 in the cell, or 15.7 a nm²", "note": "Its own record lists doubts.", "rev-vdW-DF2": -3.47, "r²SCAN+rVV10": -3.97, "optB88-vdW": -3.47, "RPBE": -2.73}, {"member": "H*, 28 in the cell, or 19.2 a nm²", "note": "The saddle's mode hardly changes the reacting Cu–Cl distance, so it's mainly another motion, such as a turn, a slide or an approach to the slab. Its own record lists doubts. ", "rev-vdW-DF2": -2.98, "r²SCAN+rVV10": -3.53, "optB88-vdW": -2.98, "RPBE": -1.96}, {"member": "Cu*, 32 in the cell, or 21.9 a nm²", "note": "In DFT a rough band between a minimum of the reactants and one of the products showed no saddle above both, so the top is the highest minimum on it. Its own record lists doubts. ", "r²SCAN+rVV10": -4.08, "optB88-vdW": -3.11, "RPBE": -2.06}]}]}